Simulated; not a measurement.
{"formula": "PbFe12O19", "space_group": "P6_3/mmc", "property": "relaxed structure and ground state", "method": {"name": "revPBE+D3", "program": "dft", "in_general": "The crystal is relaxed with density functional theory in a plane-wave PAW code, using revPBE+D3, with spin. That is revPBE, a GGA functional, with the D3(BJ) correction for dispersion forces. DFT starts from a learned potential's guess (PET-MAD or PET-OMat) where that lies near the starting structure, and from the starting structure too where the guess goes far. A few collinear magnetic orders are tried wherever a moment survives, and the relaxation keeps the starting symmetry unless such an order lowers it. All this is at 0 K, for perfectly ordered crystals, without zero-point energy, spin–orbit coupling or a Hubbard U.", "caveats": ["The ground state's runs didn't search the filling of the open d or f shell, so a state of lower energy, perhaps with a gap, may have been missed."]}, "caution": "Some of these results are doubtful; see the notes after them.", "structure": {"cell": {"a": 5.87, "c": 23.126}, "sites": [["Pb", "2c", "1/3", "2/3", 0.25], ["Fe", "2a", 0, 0, 0], ["Fe", "2b", 0, 0, 0.25], ["Fe", "4f", "1/3", "2/3", 0.5263], ["Fe", "4f", "1/3", "2/3", 0.69], ["Fe", "12k", 0.1687, 0.3374, 0.1085], ["O", "4e", 0, 0, 0.153], ["O", "4f", "1/3", "2/3", 0.0551], ["O", "6h", 0.8165, 0.633, 0.25], ["O", "12k", 0.1586, 0.3172, 0.552], ["O", "12k", 0.5011, 1.0022, 0.1506]], "relaxed_in": "revPBE+D3", "starting_structure": "a calculated one from the Materials Project", "before_relaxation": {"space_group": "P6_3/mmc", "cell": {"a": 5.966, "c": 23.222}, "sites": [["Pb", "2c", "1/3", "2/3", 0.25], ["Fe", "2a", 0, 0, 0], ["Fe", "2b", 0, 0, 0.25], ["Fe", "4f", "1/3", "2/3", 0.5269], ["Fe", "4f", "1/3", "2/3", 0.6909], ["Fe", "12k", 0.1678, 0.3356, 0.1085], ["O", "4e", 0, 0, 0.1522], ["O", "4f", "1/3", "2/3", 0.0562], ["O", "6h", 0.8174, 0.6348, 0.25], ["O", "12k", 0.1518, 0.3036, 0.5505], ["O", "12k", 0.4976, 0.9952, 0.1498]]}}, "values": {"volume_Å3_per_atom": 10.78, "density_g_per_cm3": 5.69, "formation_energy_eV_per_atom": -1.213, "band_gap_eV": 0.0, "magnetic_order": "ferrimagnetic", "net_spin_moment_μB_per_formula_unit": 19.99, "largest_atomic_spin_moment_μB": 3.58}, "notes_on_the_results": {"notes": ["Relaxed PbFe₁₂O₁₉: space group P6_3/mmc, 64 atoms in the primitive cell, 10.78 Å³ per atom, 5.69 g/cm³", "Neighbours: Pb has 12 O (6 at 2.86 and 6 at 2.94 Å) [PbO₁₂ anticuboctahedron]. Fe1 and Fe4 have 6 O at 1.91 to 2.06 Å [FeO₆ octahedron, angles 80 to 99°]. Fe2 has 5 O (3 at 1.87 and 2 at 2.24 Å) [FeO₅ trigonal bipyramid]. Fe3 has 4 O (3 at 1.87 and 1 at 1.88 Å) [FeO₄ tetrahedron]. Fe5 has 6 O at 1.95 to 2.12 Å [FeO₆ octahedron, angles 83 to 98°]. O1 has 4 Fe (3 at 2.00 and 1 at 2.24 Å). O2 and O4 have 4 Fe at 1.87 to 2.12 Å. O3 has 3 Fe (1 at 1.87 and 2 at 2.06 Å) and 2 Pb at 2.94 Å. O5 has 3 Fe (1 at 1.91 and 2 at 1.95 Å) and 1 Pb at 2.86 Å. The shortest Fe–Fe distance is 2.77 Å and Pb–Fe 3.39 Å.", "Formation energy: −1.213 eV per atom, from fcc Pb (space group Fm-3m), ferromagnetic bcc Fe (space group Im-3m) and O₂ molecules.", "D3's coefficients for Fe aren't steady in this crystal. As its lengths go from 85% to 102%, their change moves D3's energy by 62 meV per atom, by the program s-dftd3. In our tests of HSE06+D3, crystals in which it moved by over 8 meV per atom typically came out 2% larger in volume than in r²SCAN+rVV10, and others 3% smaller. So this cell and its energy may be false.", "Magnetism: ferrimagnetic, with a net moment of 19.99 μB per formula unit (μ₀M = 0.675 T). Spins are parallel out to 3.04 Å, and opposed in all of the Fe1–Fe3 pairs at 3.44 Å and in all of the Fe4–Fe5 pairs at 3.49 Å. The moments within atomic spheres, whose radii are about 0.4 of each atom's shortest bond and so grow with it, are Fe1 3.58, Fe2 3.32, Fe3 −3.19, Fe4 −3.09, Fe5 3.53, O1 0.40, O2 0.11, O3 0.08, O4 0.09, O5 0.18 μB.", "This is the lowest state found from 105 collinear starts. On one structure close to the final one, rougher runs with fewer k-points give the states these energies in meV per Fe, by the share of pairs that are opposed: this order (none of Fe4–Fe4 at 2.78 Å, none of Fe1–Fe5 at 3.03 Å, all of Fe1–Fe3 at 3.42 Å, all of Fe4–Fe5 at 3.44 Å, none of Fe2–Fe5 at 3.64 Å and all of Fe2–Fe4 at 3.64 Å), −214; none of Fe4–Fe4 at 2.78 Å, none of Fe1–Fe5 at 3.03 Å, all of Fe1–Fe3 at 3.42 Å, all of Fe4–Fe5 at 3.44 Å, all of Fe2–Fe5 at 3.64 Å and none of Fe2–Fe4 at 3.64 Å, −182; none of Fe4–Fe4 at 2.78 Å, all of Fe1–Fe5 at 3.03 Å, none of Fe1–Fe3 at 3.42 Å, all of Fe4–Fe5 at 3.44 Å, none of Fe2–Fe5 at 3.64 Å and all of Fe2–Fe4 at 3.64 Å, −155; none of Fe4–Fe4 at 2.78 Å, none of Fe1–Fe5 at 3.03 Å, none of Fe1–Fe3 at 3.42 Å, all of Fe4–Fe5 at 3.44 Å, none of Fe2–Fe5 at 3.64 Å and all of Fe2–Fe4 at 3.64 Å, 0. With each relaxed and with the full k-points, this state lies 103 meV per Fe below parallel spins. The list leaves out further states, from −131 up.", "The Fe ions lie on a symmetry axis with their d level partly filled. Uniform strains that split it led to no clearly lower state, but no run started from a Jahn–Teller distortion that alternates from ion to ion. So revPBE+D3 could have missed a gap that needs such a distortion, or an order of the orbitals or charges.", "In the relaxed state with parallel spins, an ion's moment is under half of its size here, so that difference isn't a coupling of the spins, and isn't counted as one.", "Band gap (revPBE+D3): none, or under 0.05 eV, as the valence and conduction bands touch or nearly do. The density of states at the Fermi level, averaged over about 0.1 eV, is 0.05 per eV per atom. Its spin polarisation is 8%, in favour of the majority spin. It is on the verge of being a half-metal, and isn't counted as one: the majority spin has a gap of 0.76 eV, with the Fermi level within 0.05 eV of its lower edge."], "on_the_method": {"caveats": ["D3's coefficients for Fe aren't steady in this crystal. As its lengths go from 85% to 102%, their change moves D3's energy by 62 meV per atom, by the program s-dftd3. In our tests of HSE06+D3, crystals in which it moved by over 8 meV per atom typically came out 2% larger in volume than in r²SCAN+rVV10, and others 3% smaller. So this cell and its energy may be false.", "D3's coefficients change steeply with this crystal's size, which may have given it a false cell, energy, modulus or magnetic order."]}}, "run_times": {"this_calculation": ["The learned potential PET-OMat, first guess at the structure, which DFT may not use (64 atoms): 9 s on 4 vCPUs (Intel Xeon).", "revPBE+D3 single point, 2 runs (64 atoms): 22 s (50 k-points, light settings) and 50 s (16 k-points, spin-polarised) on 4 vCPUs (AMD EPYC).", "revPBE+D3 single point, 97 runs (spin-polarised, light settings): from 20 s to 4.3 min (both of those: 64 atoms, 50 k-points) on 16 vCPUs, summing to 1.8 h.", "revPBE+D3 relaxation, unconverged (64 atoms, 98 k-points, spin-polarised, 30 steps): 47 min on 16 vCPUs (AMD EPYC).", "revPBE+D3 relaxation, 15 runs (spin-polarised): from 40 s (64 atoms, 98 k-points, 2 steps) to 18 min (128 atoms, 49 k-points, 14 steps) on 16 vCPUs, summing to 61 min.", "revPBE+D3 single point, 3 runs (64 atoms, spin-polarised): from 1.8 min (50 k-points, light settings) to 8.3 min (16 k-points) on 16 vCPUs, summing to 13 min.", "revPBE+D3 single point, 5 runs (64 atoms, 50 k-points, spin-polarised, light settings): 7.9 to 14 min each on 32 vCPUs, summing to 58 min.", "revPBE+D3 single point, with its SCF unconverged (64 atoms, 50 k-points, spin-polarised, light settings): 4.6 min on 16 vCPUs (Intel Xeon).", "revPBE+D3 single point, with its SCF unconverged (64 atoms, 16 k-points, spin-polarised): 5.2 min on 4 vCPUs (AMD EPYC).", "revPBE+D3 single point with band energies, 3 runs (64 atoms, 243 k-points, spin-polarised): from 52 s (bands at 3 k-points) to 3.5 min (bands at 56 k-points) on 16 vCPUs, summing to 6.1 min.", "s-dftd3, D3 dispersion energies at several volumes (64 atoms): 1 s on 4 vCPUs (AMD EPYC).", "Together these used 96 vCPU-hours."]}}